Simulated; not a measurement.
{"formula": "AuIn2", "space_group": "Fm-3m", "property": "relaxed structure and ground state", "method": {"name": "BEEF-vdW", "program": "VASP 6.6.1", "in_general": "The crystal is relaxed with density functional theory in VASP, a plane-wave PAW code, using BEEF-vdW, a nonlocal van der Waals functional that was trained on molecules, solids and surfaces, with spin. DFT starts from a learned potential's guess (PET-MAD or PET-OMat) where that lies near the starting structure, and from the starting structure too where the guess goes far. A few collinear magnetic orders are tried wherever a moment survives, and the relaxation keeps the starting symmetry unless such an order lowers it. All this is at 0 K, for perfectly ordered crystals, without zero-point energy, spin–orbit coupling or a Hubbard U. VASP gives the energies, forces and stresses, and our own optimiser moves the atoms and the cell, with the stress corrected for the finite cutoff."}, "values": {"volume_Å3_per_atom": 26.28, "density_g_per_cm3": 8.99, "formation_energy_eV_per_atom": -0.195, "band_gap_eV": 0.0, "magnetic_order": "none"}, "structure": {"cell": {"a": 6.806}, "sites": [["Au", "4a", 0, 0, 0], ["In", "8c", 0.25, 0.25, 0.25]], "relaxed_in": "BEEF-vdW", "starting_structure": "a measured one from the Crystallography Open Database", "before_relaxation": {"space_group": "Fm-3m", "cell": {"a": 6.502}, "sites": [["Au", "4a", 0, 0, 0], ["In", "8c", 0.25, 0.25, 0.25]]}}, "measured": ["Measured at an unlisted temperature: a = 6.502 Å (Wyckoff, Crystal Structures, volume 1, 1963; COD 9009001). The relaxed volume is 14.7% larger."], "notes_on_the_results": {"notes": ["Relaxed AuIn₂: space group Fm-3m, 3 atoms in the primitive cell, 26.28 Å³ per atom, 8.99 g/cm³", "Neighbours: Au has 8 In at 2.95 Å [cube]. In has 4 Au at 2.95 Å and 6 In at 3.40 Å.", "Formation energy: −0.195 eV per atom, from fcc Au (space group Fm-3m) and tetragonal In (space group I4/mmm).", "Magnetism: no moments. No lower state came from starting with parallel spins.", "Band gap (BEEF-vdW): none, so it is a metal. The density of states at the Fermi level, averaged over about 0.1 eV, is 0.36 per eV per atom."]}, "run_times": {"this_calculation": ["VASP, BEEF-vdW single point, 3 runs (3 atoms, light settings): from 26 s (7×7×7 k-mesh) to 32 s (7×7×7 k-mesh, spin-polarised) on 16 vCPUs, summing to 85 s.", "The learned potential PET-OMat, finite-difference Hessian to precondition DFT's relaxation, 2 runs (3 atoms): 8 to 11 s each on 4 vCPUs (Intel Xeon).", "VASP, BEEF-vdW relaxation, 2 runs (3 atoms): 64 s (7×7×7 k-mesh, 4 steps) and 1.7 min (11×11×11 k-mesh, 3 steps) on 16 vCPUs (AMD EPYC).", "VASP, BEEF-vdW single point with band energies (3 atoms, 8×8×8 k-mesh, bands at 68 k-points): 52 s on 16 vCPUs (AMD EPYC).", "Together these used 83 vCPU-minutes."]}}